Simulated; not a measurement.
{"fragment": "Co", "formula": "Co", "face": "CoSi(100)", "about": "Part of a network of reactions for the thermal atomic layer deposition of CoSi on itself. The slab was cut from the crystal at rev-vdW-DF2's lattice (a = 4.419 Å), and is 7.5 Å thick, with its lowest 50% of atoms held and Co and Si outermost. In rev-vdW-DF2 it had the lowest surface energy, by only 1 to 3%, of 29 endings of 6 low-index faces that aren't polar, each in its smallest cell, at chemical potentials midway between those of the film's equilibria with its two neighbouring solids. In rev-vdW-DF2's tests of this slab with Cl, CO and an adatom, a finer k-mesh than the energies' moved an energy of adsorption by up to 0.008 eV (0.5%), a wider cell (where the site was the same) by 0.005 eV (0.3%), and more held layers by 0.01 eV (0.7%), where the percentages are of those energies' mean size. The clean slab has no moment in rev-vdW-DF2, but r²SCAN+rVV10 has a magnetic state that is 20 meV an atom lower, which isn't used.", "method": "Plane-wave PAW DFT. rev-vdW-DF2 made the structures and vibrations, from starts that learned potentials proposed, and r²SCAN+rVV10, optB88-vdW and RPBE are single points on those structures. optB88-vdW is close kin to rev-vdW-DF2, so their agreement shows little, and RPBE has no dispersion, so it binds large fragments too weakly. A star marks what is adsorbed. Each fragment is alone in its cell on a clean face, where a film that grows is crowded and rough. Energies are electronic, with no zero-point energy unless they say so. The slab is Co48Si48, with its lowest 48 atoms held, in a cell of 1.17 nm² by 22.5 Å, with a dipole correction. Its k-mesh is 2×2 shifted for structures and 3×3 for energies, which are extrapolated from a Gaussian smearing of 0.2 eV. Each energy had a search for lower electronic states. rev-vdW-DF2's also tested for a magnet, and the other methods have spin only where it found one. Free molecules and solids were relaxed in rev-vdW-DF2 too, in cells and meshes of their own, and each method has one cutoff for them and the slab. Atoms count as bonded within 1.22 times the sum of their covalent radii plus 0.1 Å, and hollows of different stacking aren't told apart. Wavenumbers are with the slab held still, so by the reduced mass the stretch of a bond to one of its atoms is too low, by up to about half where that atom is much the lighter.", "search": "The learned potential PET-MAD relaxed 32 starts, which were made by docking it at random sites. Another learned potential relaxed 48 more starts. DFT relaxed 3 of the proposed structures.", "known_errors": ["Against 9 binding energies of H, O and small molecules on Ru, Rh and Ir, derived from measurements, the mean absolute error was 0.33 eV (29% of the mean size) in rev-vdW-DF2, 0.49 (43%) in r²SCAN+rVV10, 0.33 (29%) in optB88-vdW and 0.29 (25%) in RPBE. In rev-vdW-DF2, all of them were too strong. RPBE's error is mostly that of NH₃ and two alkanes, which it binds too weakly or not at all. In rev-vdW-DF2, 7 differences between them of over 0.2 eV (0.61 on average) were 25% off, and 100% had the right sign. So rev-vdW-DF2 missed our pass mark (0.2 eV and 25%, with differences under 50% off and 85% right in sign). Trends between faces are barely tested. No measured case had a halogen, a precursor or a large ligand, or was on Mo or a compound.", "A random 75 early fragments were searched again, about three times as hard and from another seed. In rev-vdW-DF2 that found a state over 0.1 eV lower (3% of a mean formation energy) in 6 of them, by at most 0.8 eV. The larger ones among them had had about 50 to 65 starts on PET-MAD, where later ones have 112."], "formation_energy_eV": {"reaction": "Co(solid) → Co*", "rev-vdW-DF2": 1.12, "optB88-vdW": 1.08, "RPBE": 0.96, "range": "0.16 eV, 15% of their mean size (0.04 eV without RPBE)", "signs": "agree"}, "in_rev-vdW-DF2": {"bonded": "Co to 3 Co and 2 Si", "bonds_to_the_slab_Å": {"Co1–Si(s)": [2.16, 2.2], "Co1–Co(s)": [2.45, 2.58, 2.63]}, "bader_charge_e": -0.26, "work_function_eV": {"clean": 4.79, "with_it": 4.65}, "d_band_centre_of_the_bonded_atoms_when_clean_eV": -1.15, "moment_of_the_cell_μB": 1.8, "largest_move_of_a_slab_atom_Å": 0.23, "wavenumbers_cm-1": "88 187 231", "poses_and_their_eV_above_it_on_the_structures_mesh": [["Co to 3 Co and 2 Si", 0.0], ["Co to 2 Co and 2 Si", 0.08]], "structure_Å": "Co1 0.00 0.00 1.05; Co(s) -1.50 0.22 -0.88; Si(s) 0.70 -0.78 -0.84; Si(s) 0.12 1.99 0.12; Co(s) -0.85 -2.24 -0.04; Co(s) 2.22 0.79 0.01"}, "notes_on_the_results": {"doubts": ["It has a moment, but r²SCAN+rVV10 would make the whole slab a magnet. So that method ran without spin, and its energy includes rev-vdW-DF2's change with spin, of -0.08 eV.", "The solid metal has r²SCAN+rVV10's own change with spin, which is larger than rev-vdW-DF2's. So no energy against it is given in that method where the surface takes rev-vdW-DF2's."]}, "run_times": ["a search for a fragment's poses with the learned potential PET-MAD (97 atoms): 108 s on 16 vCPUs (AMD EPYC).", "relaxations with a learned potential, and not DFT (97 atoms): 6 s on one shared H100.", "rev-vdW-DF2 relaxation of a slab, 4 runs (96 to 97 atoms): 26 to 347 s each on 16 vCPUs (AMD EPYC, Intel Xeon).", "rev-vdW-DF2 single point on a slab, with a search for lower electronic states, 5 runs (96 to 97 atoms): 20 to 632 s each on 16 vCPUs (AMD EPYC).", "r²SCAN+rVV10 single point on a slab, with a search for lower electronic states, 2 runs (96 to 97 atoms): 140 to 186 s each on 16 vCPUs (AMD EPYC).", "optB88-vdW single point on a slab, with a search for lower electronic states, 2 runs (96 to 97 atoms): 38 to 1,252 s each on 16 vCPUs (AMD EPYC).", "RPBE single point on a slab, with a search for lower electronic states, 2 runs (96 to 97 atoms): 33 to 1,255 s each on 16 vCPUs (AMD EPYC).", "rev-vdW-DF2 force constants of an adsorbate by finite differences in the DFT code (97 atoms): 272 s on 16 vCPUs (AMD EPYC)."]}